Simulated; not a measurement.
{"formula": "Bi2Te3", "space_group": "R-3m", "property": "a dopant's or impurity's charge states, levels and formation energy", "of": {"defect": "Be on Bi's site"}, "series": ["Guests on Bi's site in Bi2Te3 (R-3m)", "Be on Bi's site in different crystals"], "results": {"r²SCAN+rVV10": {"method": {"name": "r²SCAN+rVV10 supercell at one k-point, searched from several starting structures in PBEsol, corrected for its size, and set against HSE06's band edges, with the energies of the states that are stable or nearly so from a larger supercell of 95 atoms at four k-points", "program": "VASP 6.6.1 for the supercells and the alignment of the band edges, and our DFT code for the host's permittivities, gap in HSE06 and competing phases, with our own scripts for the search, the relaxations and the size correction", "known_error": "As it's run here, 23 levels of single acceptors were 0.20 eV from measured ones on average, or 48% of their mean depth, and mostly too deep. It gave no value for 1 more, which may be the harder ones. For impurities of all sorts it missed our pass mark in Ge, since it lacked over a fifth of the levels and it often mistook the change from one guest to another: 29 levels were 24% of the gap off on average, and mostly too high. The tests of the method as it's run here weren't blind: the calculation, and our rules for which values count, were refined after results on those cases had been seen, though nothing was fitted to them. With earlier builds and no larger supercell, a blind test missed our pass mark on 15 acceptors, whose depths were 0.20 eV from measured ones on average (75% of the mean depth), and mostly too large. Formation energies were checked only for 8 interstitial 3d metals in Si, and were 0.43 eV (16%) from measured ones on average, and mostly too low.", "formation_energies": "They are VASP's, all raised by 0.01 eV, which is our DFT code's difference from it on single points at a charge of −1, each with its own elements. That is because VASP's PAW files here are lighter."}, "values": {"host_band_gap_in_HSE06_eV": 0.84, "stable_charges": [0, -1], "transition_levels": [{"charges": "0/-1", "rests_on": "a hydrogen-like model with r²SCAN's band mass", "above_valence_band_eV": 0.0, "below_conduction_band_eV": 0.84, "kind": "shallow acceptor"}], "formation_energy_with_fermi_level_at_valence_band_top_eV": {"+1": 1.57, "0": 1.27, "-1": 1.27}, "formation_energy_with_fermi_level_in_mid_gap_eV": 0.85, "growth_for_these_energies": {"favours_the_defect": "most", "chemical_potentials_from_elements_at_0_K_eV": {"Be": -0.92, "Bi": -0.67}, "in_equilibrium_with": ["elemental Te", "solid BeTe from the Materials Project"]}}, "bader_charges": {"method": "Bader's partition of r²SCAN+rVV10's density in our DFT code, on VASP's structures and spins, in units of e. They are usually much smaller than formal charges.", "by_the_cell's_charge": {"−1": {"guest": 1.55, "atom_that_it_replaces": 0.74, "nearest_neighbours": [{"element": "Te", "count": 3, "mean_charge": -0.82, "in_the_perfect_crystal": -0.42}]}}}, "second_code": {"method": "Our DFT code repeated the stable states in r²SCAN+rVV10 as single points on VASP's structures and spins, with its own PAW files and its own energies of the elements. It then searched each for a lower electronic state, with the spin free and the atoms held. The structures, the band edges, any change in a larger supercell and any hydrogen-like estimate are taken from the first calculation, so those aren't checked.", "formation_energy_from_the_elements_in_mid_gap": {"VASP_eV": 0.6, "dft_eV": 0.61, "difference_as_percent": 1.5}, "search_by_charge": {"−1": "It found no state more than 0.05 eV lower."}}}, "HSE06": {"method": {"name": "HSE06 supercell at one k-point, with the atoms relaxed from where r²SCAN+rVV10 left them after a search in PBEsol, and corrected for its size, with r²SCAN+rVV10's changes of energy in a larger supercell of 95 atoms at four k-points", "program": "Our DFT code, after the semilocal runs in VASP 6.6.1, with our own scripts for the search, the relaxations and the size correction", "known_error": "As it's run here, 22 levels of single acceptors were 0.12 eV from measured ones on average, or 29% of their mean depth. It gave no value for 2 more, which may be the harder ones. For impurities of all sorts it missed our pass mark in Ge, since it lacked over a fifth of the levels and it often mistook the change from one guest to another: 30 levels were 24% of the gap off on average, and mostly too high. The tests of the method as it's run here weren't blind: the calculation, and our rules for which values count, were refined after results on those cases had been seen, though nothing was fitted to them."}, "values": {"host_band_gap_eV": 0.86, "stable_charges": [0, -1], "transition_levels": [{"charges": "0/-1", "rests_on": "a hydrogen-like model with r²SCAN's band mass", "above_valence_band_eV": 0.0, "below_conduction_band_eV": 0.86, "kind": "shallow acceptor"}]}}, "DD-RSH-CAM": {"method": {"name": "DD-RSH-CAM supercell at one k-point, with the atoms relaxed from where r²SCAN+rVV10 left them after a search in PBEsol, and corrected for its size, with r²SCAN+rVV10's changes of energy in a larger supercell of 95 atoms at four k-points", "program": "Our DFT code, after the semilocal runs in VASP 6.6.1, with our own scripts for the search, the relaxations and the size correction", "known_error": "As it's run here, 20 levels of single acceptors were 0.53 eV from measured ones on average, or 122% of their mean depth, and mostly too deep. We count that as a miss. It gave no value for 4 more, which may be the harder ones. For impurities of all sorts it missed our pass mark in Ge, since it lacked over a fifth of the levels and it often mistook the change from one guest to another: 30 levels were 23% of the gap off on average, and mostly too high. The tests of the method as it's run here weren't blind: the calculation, and our rules for which values count, were refined after results on those cases had been seen, though nothing was fitted to them."}, "values": {"host_band_gap_eV": 0.7, "stable_charges": [0, -1], "transition_levels": [{"charges": "0/-1", "rests_on": "a hydrogen-like model with r²SCAN's band mass", "above_valence_band_eV": 0.0, "below_conduction_band_eV": 0.7, "kind": "shallow acceptor"}]}}}, "agreement": "The functionals r²SCAN+rVV10, HSE06 and DD-RSH-CAM agree that this defect can turn negative (an acceptor level), and that it is stable at a charge of 0 and −1. A level counts here however deep it is, and needn't dope the crystal. The one level that can be compared is (0/−1): r²SCAN+rVV10, HSE06 and DD-RSH-CAM make it shallow by the same hydrogen-like model, and differ by under 1% of the gap. These results aren't independent: the hybrids start from r²SCAN+rVV10's structures and spins, or from each other's, and try no other charge, and r²SCAN+rVV10 takes HSE06's band edges.", "formation_energy_from_the_elements_in_mid_gap": {"about": "The guest comes from its element at 0 K, and any atom that it replaces returns to its own, so no compound limits their chemical potentials. The Fermi level is in the middle of HSE06's gap, and each method has its own lowest charge there. The elements have r²SCAN's structures and magnetic orders in each method, but for weak moments and moves worth under 0.05 eV, and any change that r²SCAN found in a larger supercell is added in each. Unless it's noted otherwise, the r²SCAN and rev-vdW-DF2 values are VASP's, shifted by our DFT code's difference from it on single points in r²SCAN. The HSE06 value comes from the same code and supercells as its levels, with no dispersion forces. The rev-vdW-DF2 value comes from single points in VASP on r²SCAN's structures and spins, at each charge within 0.5 eV of the lowest in r²SCAN. HSE06's and rev-vdW-DF2's formation energies haven't been checked against measurements.", "r²SCAN+rVV10": {"program": "VASP, shifted towards our DFT code", "charge": -1, "energy_eV": 0.61}, "HSE06": {"program": "our DFT code", "charge": -1, "energy_eV": 0.5, "by_charge_with_fermi_level_at_valence_band_top_eV": {"−1": 0.93}}, "rev-vdW-DF2": {"program": "VASP, shifted towards our DFT code", "charge": -1, "energy_eV": 0.74}, "agreement": {"on_the_sign": "they agree", "spread_eV": 0.24, "spread_as_percent_of_the_mean_size": 39}}, "explaining_quantities": {"about": "These are for the first supercell, and the charges that came out stable, except those whose energy is only an estimate. Each functional relaxes from the last one's structure, and stops once it's predicted to gain under 8 meV more (16 in r²SCAN, after its first step), so distances may be a few hundredths of an Å off its own minimum, or still the last one's. One k-point can split bonds that should be equal, by as much as 6% for a soft centre in a narrow gap, and so a splitting of that size doesn't show a real distortion. A guest's move off its site may be false too. Orbitals are Kohn–Sham ones at the supercell's one k-point, which misses the band edges, and count from that functional's own valence-band top with no correction for the cell's charge, so they aren't transition levels. The nearest atoms needn't all be bonded.", "host_band_edges_on_r²SCAN+rVV10's_structure_with_the_mean_potentials_aligned": {"r²SCAN+rVV10": {"valence_band_top_eV": 0.0, "conduction_band_bottom_eV": 0.66}, "HSE06": {"valence_band_top_eV": -0.18, "conduction_band_bottom_eV": 0.66}}, "host_static_permittivity_in_r²SCAN_principal_values": [23.5, 102.9, 102.9], "r²SCAN+rVV10": {"moments_and_shares": "within VASP's atomic spheres", "nearest_atoms_of_the_replaced_atom_Å": {"Te": [3.05, 3.08, 3.11, 3.25, 3.27, 3.28]}, "by_charge": {"-1": {"no_atom_moved_in_this_functional": true, "nearest_atoms_Å": {"Te": [2.41, 2.42, 2.42, 4.07, 4.18, 4.18]}, "guest_off_its_site_Å": 1.2, "largest_move_of_a_host_atom_Å": 0.2, "the_cell's_moment_μB": 0, "highest_filled_orbital": {"eV": -0.31, "percent_on_the_guest": 0}, "lowest_empty_orbital": {"eV": 1.13, "percent_on_the_guest": 2}}}}, "HSE06": {"moments_and_shares": "Hirshfeld's and Voronoi's, in our DFT code", "nearest_atoms_of_the_replaced_atom_Å": {"Te": [3.05, 3.07, 3.09, 3.25, 3.27, 3.27]}, "by_charge": {"-1": {"nearest_atoms_Å": {"Te": [2.4, 2.41, 2.42, 4.07, 4.16, 4.16]}, "guest_off_its_site_Å": 1.19, "largest_move_of_a_host_atom_Å": 0.2, "the_cell's_moment_μB": 0, "highest_filled_orbital": {"eV": -0.3, "percent_on_the_guest": 1}, "lowest_empty_orbital": {"eV": 1.42, "percent_on_the_guest": 3}}}}, "DD-RSH-CAM": {"moments_and_shares": "Hirshfeld's and Voronoi's, in our DFT code", "nearest_atoms_of_the_replaced_atom_Å": {"Te": [3.05, 3.08, 3.11, 3.25, 3.27, 3.28]}, "by_charge": {"-1": {"no_atom_moved_in_this_functional": true, "nearest_atoms_Å": {"Te": [2.41, 2.42, 2.42, 4.07, 4.18, 4.18]}, "guest_off_its_site_Å": 1.2, "largest_move_of_a_host_atom_Å": 0.2, "the_cell's_moment_μB": 0, "highest_filled_orbital": {"eV": -0.33, "percent_on_the_guest": 1}, "lowest_empty_orbital": {"eV": 1.23, "percent_on_the_guest": 4}}}}}, "structure": {"host": {"relaxed_in": "r²SCAN+rVV10", "relaxed_by": "our DFT code", "cell": {"a": 4.395, "c": 31.38}, "sites": [["Bi", "6c", 0, 0, 0.3984], ["Te", "3a", 0, 0, 0], ["Te", "6c", 0, 0, 0.2137]], "starting_structure": "a measured one from the Crystallography Open Database"}, "defect_in_r²SCAN+rVV10": {"supercell_vectors_Å": [[-10.987, 3.806, 0.0], [-2.197, 6.344, -10.46], [-2.197, -8.881, -10.46]], "the_16_nearest_atoms_from_the_guest_by_charge_Å": {"-1": [["Te", -2.06, -1.17, 0.44], ["Te", 2.05, -1.19, 0.48], ["Te", -0.01, 2.37, 0.5], ["Te", 0.0, -2.42, -3.28], ["Te", -2.17, 1.33, -3.31], ["Te", 2.2, 1.36, -3.28], ["Te", 0.02, -2.43, 3.41], ["Te", -2.18, 1.38, 3.43], ["Te", 2.23, 1.39, 3.42], ["Bi", -2.12, -3.74, -1.26], ["Bi", -4.32, 0.08, -1.25], ["Bi", 2.17, -3.74, -1.23], ["Bi", 4.33, 0.07, -1.22], ["Bi", -2.2, 3.77, -1.2], ["Bi", 2.19, 3.77, -1.23], ["Te", -0.01, -5.06, 0.54]]}}}, "notes": {"on all the methods": ["Charges from +1 to −1 were calculated, in a supercell of 50 atoms whose images lie 11.6 Å apart. There, at one mean-value k-point, away from Γ, VASP relaxed 64 defect structures with PBEsol, and then, with r²SCAN+rVV10, the best at each charge that the defect held. A relaxation stops, often at its first step in the second functional, once it is predicted to gain under 4 meV more in the first or 8 meV in the second (16 after its first step), and that gain is counted. One that runs out of steps may have up to 50 meV left. The size correction (after Kumagai and Oba) uses a static permittivity of 23 to 103 by axis. Of the structures in PBEsol, 36 began from random distortions, at charges of +1, 0 and −1, and 20 of these came to no usable end. Where PBEsol left other forms near the best there, the lowest few were relaxed in r²SCAN+rVV10 too. Last, three in PBEsol began from the best structure of a nearby charge. That stage, with its finds carried to nearby charges, lowered the first supercell's own state by 0.17 eV at −1.", "Only the nearest neighbours are listed, so longer bonds may be left out.", "Every value leaves out spin–orbit coupling, which in r²SCAN+rVV10 narrows the host's gap by 0.60 eV (88%).", "The host was relaxed with its symmetry kept. On a coarser k-mesh that both codes took, VASP's gap with the supercell's PAW files differs from our DFT code's in HSE06 by −0.060 eV (−7.1%), and in DD-RSH-CAM by −0.023 eV (−3.4%). The conduction-band bottom is set by our DFT code's gap, so depths below it from VASP's cells would change by as much against VASP's own.", "DD-RSH-CAM's share of exact exchange comes from the electronic permittivity in r²SCAN, and wasn't made self-consistent. Fitted to the screening in the random-phase approximation on r²SCAN's bands, its inverse range is 1.16 Å⁻¹.", "Spin–orbit coupling closes the host's gap in r²SCAN, or nearly does, and may invert its bands, so that gap's change may understate how far the edges move.", "The search can still miss a lower structure. In 91 settled defects of a random sample, twelve further random starting structures at each charge that they held lowered the least energy at some Fermi level by over 0.1 eV in 11, in r²SCAN's first supercell. The median of those falls was 0.4 eV (17% of the gap), and the largest 1.9 eV. Counting unstable charges too, 27 of 424 states fell by over 0.1 eV. This record's values include no such further random structures.", "At a charge of −1, the stage with random starts replaced the search's earlier state, for a gain of under 0.5 eV. That earlier state didn't go on to any larger supercell or hybrid, where it could be the lower. ", "To scale any error here, 0.1 eV is 12% of this crystal's gap in HSE06. The tests and other runs of ours that the methods' notes cite mostly used earlier builds of the programs."], "on r²SCAN+rVV10": ["Aligned by the mean electrostatic potential, HSE06's valence-band top lies 0.18 eV below r²SCAN+rVV10's, and its conduction-band bottom level with r²SCAN+rVV10's, whose gap is 0.66 eV with the supercell's settings. Unless it is said below, a deep level stays put while those edges move, so its depth changes by that edge's shift.", "With r²SCAN+rVV10, VASP also relaxed the states that are stable or nearly so in a larger supercell, of 95 atoms whose images lie 15.2 Å apart, and corrected them likewise. That changed their energies by +0.08 eV at +1 and −0.18 eV at −1. In that cell they and the perfect crystal were last relaxed with four k-points in place of one, which by itself changed their energies by up to 0.22 eV. The results include those changes, while the structures are the first cell's. Any other charge takes the change of the nearest one that was repeated. Counting from the valence-band top, the first cell alone gave (0/−1) shallow, under 0.01 eV from the valence-band top by a hydrogen-like model. A still larger cell might move the formation energy by up to as much again, either way.", "The level (0/−1) is shallow: no deeper state of its hole was found by a search that began in PBEsol, and a hydrogen-like model with a calculated band mass of 0.22 free-electron masses binds it by under 0.01 eV. No positive state was found to be stable in the gap (though the crossing (+1/−1) lies only 0.15 eV inside the valence band).", "At a charge of −1, it has 3 Te at 2.42 Å, where Bi had 6 Te at 3.06 to 3.26 Å (of which 3 Te are now 4.07 to 4.18 Å away), and lies 1.2 Å off the site.", "At a charge of +1 it or the atoms near it can rearrange, but the best such structure that was found misses being stable by 0.29 eV where it comes nearest: it has 3 Te at 2.40 Å, where Bi had 6 Te at 3.06 to 3.26 Å (of which 3 Te are now 4.06 to 4.58 Å away), and lies 1.3 Å off the site, and two Te have formed a bond of 2.78 Å.", "The chemical potentials rest on energies at 0 K in r²SCAN+rVV10, by our DFT code, of the elements, the host and any competing phases, each relaxed within its symmetry and searched for lower magnetic states in small cells. Those phases were picked from lists of known and predicted crystals by earlier calculations and learned potentials' estimates, so one may have been missed. Unmeasured cells that seem to be only the host with a little of the guest weren't counted."], "on HSE06": ["Our DFT code then relaxed the perfect cell and four of the defect's structures in HSE06, on the same lattice but without dispersion forces. The perfect cell's atoms moved by up to 0.03 Å, which gained 0.03 eV, and the defect's structures were given the same moves beforehand. The valence-band top and the gap of 0.86 eV are HSE06's by our DFT code for the crystal's own cell, whose atoms were relaxed likewise, but on a k-mesh and with its symmetry kept. That widened the gap by 0.02 eV.", "At each structure's end our DFT code searched for a lower electronic state, with the net spin free. The atoms were held in that search, so it can miss a state that is lower only once they have moved. For the states that count it found none more than 0.03 eV lower.", "With r²SCAN+rVV10, VASP also relaxed the states that are stable or nearly so in a larger supercell, of 95 atoms whose images lie 15.2 Å apart, and corrected them likewise. That changed their energies by +0.08 eV at +1 and −0.18 eV at −1. In that cell they and the perfect crystal were last relaxed with four k-points in place of one, which by itself changed their energies by up to 0.22 eV. HSE06 wasn't run in that cell, and its energies at those charges are given the same changes. Any other charge takes the change of the nearest one that was repeated.", "As the Fermi level rises through the gap, the defect's charge goes from 0 to −1. (0/−1) is shallow: no deeper state of its hole was found, and a hydrogen-like model with a calculated band mass of 0.22 free-electron masses binds it by under 0.01 eV. No positive state was found to be stable in the gap (though the crossing (+1/−1) lies only 0.04 eV inside the valence band).", "Counting from the valence-band top, the study from r²SCAN+rVV10's energies, in HSE06's gap of 0.84 eV on r²SCAN's structure, has (0/−1) shallow, under 0.01 eV from the valence-band top by a hydrogen-like model.", "At a charge of −1, it has 3 Te at 2.41 Å, where Bi had 6 Te at 3.05 to 3.25 Å (of which 3 Te are now 4.07 to 4.16 Å away), and lies 1.2 Å off the site.", "At a charge of +1 it can rearrange, but the best such structure that was found misses being stable by 0.08 eV where it comes nearest: it has 3 Te at 2.39 Å, where Bi had 6 Te at 3.05 to 3.25 Å (of which 3 Te are now 4.08 to 4.62 Å away), and lies 1.3 Å off the site, and two Te have formed a bond of 2.73 Å.", "The defect's own relaxation in HSE06 gained 0.04 eV at +1, 0.02 eV at 0 and 0.01 eV at −1.", "These further numbers aren't settled. Another state at a charge of 0 isn't counted, since some of the charge is in a band. If it is counted, then by HSE06's own states, at +1, 0 and −1, (0/−1) lies 0.32 eV inside the valence band. The energy of so spread a hole depends on the cell. At its one k-point, the perfect crystal's highest filled level lies 0.29 eV below the valence-band top, and the hole gains up to 0.07 eV by exchange with itself.", "A shallow level's depth isn't the hybrid's own, since the model takes the mass and permittivity that the study in r²SCAN used."], "on DD-RSH-CAM": ["Our DFT code then relaxed the perfect cell and four of the defect's structures in DD-RSH-CAM, on the same lattice but without dispersion forces. The perfect cell's atoms hardly moved. The valence-band top and the gap of 0.70 eV are DD-RSH-CAM's by our DFT code for the crystal's own cell, whose atoms were relaxed likewise, but on a k-mesh and with its symmetry kept. That hardly changed the gap. DD-RSH-CAM's share of exact exchange falls from 100% at short range to 4% at long range, which is the inverse of the crystal's electronic permittivity, and is half way between at 0.4 Å.", "At each structure's end our DFT code searched for a lower electronic state, with the net spin free. The atoms were held in that search, so it can miss a state that is lower only once they have moved. For the states that count it found none more than 0.03 eV lower.", "With r²SCAN+rVV10, VASP also relaxed the states that are stable or nearly so in a larger supercell, of 95 atoms whose images lie 15.2 Å apart, and corrected them likewise. That changed their energies by +0.08 eV at +1 and −0.18 eV at −1. In that cell they and the perfect crystal were last relaxed with four k-points in place of one, which by itself changed their energies by up to 0.22 eV. DD-RSH-CAM wasn't run in that cell, and its energies at those charges are given the same changes. Any other charge takes the change of the nearest one that was repeated.", "As the Fermi level rises through the gap, the defect's charge goes from 0 to −1. (0/−1) is shallow: no deeper state of its hole was found, and a hydrogen-like model with a calculated band mass of 0.22 free-electron masses binds it by under 0.01 eV. No positive state was found to be stable in the gap (though the crossing (+1/−1) lies only 0.18 eV inside the valence band).", "Counting from the valence-band top, the study from r²SCAN+rVV10's energies, in HSE06's gap of 0.8 eV, has (0/−1) shallow, under 0.01 eV from the valence-band top by a hydrogen-like model.", "At a charge of −1, it has 3 Te at 2.42 Å, where Bi had 6 Te at 3.06 to 3.26 Å (of which 3 Te are now 4.07 to 4.18 Å away), and lies 1.2 Å off the site.", "At a charge of +1 it can rearrange, but the best such structure that was found misses being stable by 0.36 eV where it comes nearest: it has 3 Te at 2.40 Å, where Bi had 6 Te at 3.06 to 3.26 Å (of which 3 Te are now 4.08 to 4.59 Å away), and lies 1.3 Å off the site, and two Te have formed a bond of 2.75 Å.", "The defect's own relaxation in DD-RSH-CAM gained 0.01 eV at +1, 0.01 eV at 0 and 0.00 eV at −1.", "These further numbers aren't settled. Another state at a charge of 0 isn't counted, since some of the charge is in a band. If it is counted, then by DD-RSH-CAM's own states, at +1, 0 and −1, (0/−1) lies 0.36 eV inside the valence band. The energy of so spread a hole depends on the cell. At its one k-point, the perfect crystal's highest filled level lies 0.32 eV below the valence-band top, and the hole gains up to 0.07 eV by exchange with itself.", "A shallow level's depth isn't the hybrid's own, since the model takes the mass and permittivity that the study in r²SCAN used."]}, "run_times": ["HSE06 single point, with a search for lower states, in our DFT code (50 atoms): 195 s on 8 vCPUs (AMD EPYC).", "HSE06 relaxation, with a search for lower states, in our DFT code (50 atoms): 16 s on one H200.", "HSE06 band edges of the host in our DFT code, 2 runs (5 atoms): 8 to 13 s each on 16 vCPUs (AMD EPYC, Intel Xeon).", "HSE06 relaxation of the host's own cell in our DFT code (5 atoms): 56 s on 8 vCPUs (Intel Xeon).", "HSE06 relaxation, with a search for lower states, in our DFT code, 4 runs (50 atoms): 336 to 1,625 s each on 8 vCPUs (Intel Xeon).", "DD-RSH-CAM single point, with a search for lower states, in our DFT code (50 atoms): 228 s on 8 vCPUs (AMD EPYC).", "DD-RSH-CAM relaxation, with a search for lower states, in our DFT code, 5 runs (50 atoms): 136 to 2,010 s each on 8 vCPUs (AMD EPYC, Intel Xeon).", "DD-RSH-CAM band edges of the host in our DFT code (5 atoms): 8 s on 16 vCPUs (AMD EPYC).", "DD-RSH-CAM relaxation of the host's own cell in our DFT code (5 atoms): 15 s on 8 vCPUs (AMD EPYC).", "HSE06 single point of a reference in our DFT code, 2 runs (2 atoms): 12 to 16 s each on 8 vCPUs (AMD EPYC).", "r²SCAN+rVV10 single point, with a search for lower states, in our DFT code, 2 runs (50 atoms): 40 to 50 s each on 8 vCPUs (AMD EPYC).", "r²SCAN+rVV10 single point of a reference in our DFT code, 2 runs (2 atoms): 4 to 6 s each on 8 vCPUs (Intel Xeon)."]}